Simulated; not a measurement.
{"series": "Fluorite oxides with 8 Ce on cation sites, in a cell of 32 formula units, stress-free", "what_changes": "the host", "about": "These values are gathered from the members' own records, and the series may have further members that aren't given here. A pair of members is compared in the methods that have both. The methods disagree on it if two put it in opposite orders, each by more than any stated margin, and it's otherwise too close to tell if one is within that margin. Signs are counted likewise. A percentage is null where the mean size is within the margin. Agreement between methods doesn't show that they're right.", "quantities": [{"quantity": "the tetragonal (P4₂/nmc) phase's energy over the polar phase's, in meV per formula unit", "methods_and_checks": ["DFT, from structures that the learned potential PET-MAD proposed. Each semilocal functional has its own relaxations, and any other method is a single point on those of r²SCAN+rVV10. The nearest checks against measurements follow, for r²SCAN+rVV10. The tetragonal phase's energy over the monoclinic's at 0 K, against the heats of that change in hot HfO2 and ZrO2: 28% too high on 2 values (mark 30%); the change is 98% off. This missed our marks. Whether the dopants with which one lab found a high remanent polarisation (Y, La, Sr, Ba, Nd, Sm and Er) favour polar over monoclinic HfO2, at 6.25%, more than those with a low one (Al, Ga, In, Mg, Co and Ni): 42 of 42 pairs go the right way. This met our marks. The order within either group wasn't tested. Which way HfO2's phases move with more Y, Sr, Ba, Mg or Ce, against experiment: 5 of 6 go the right way. This met our marks. The wrong one is Mg's."], "members": [{"member": "Hf0.5Zr0.5O2", "note": "Its own record lists a doubt. Of the Hf and Zr that could have eight bonds in the tetragonal cell, fewer keep them in r²SCAN (50%) than in r²SCAN+rVV10 (79%). So that cell has distorted there, and part of the difference between the functionals is one of structure.", "r²SCAN+rVV10": 0.9, "PBEsol": -3.4, "LDA": -19.1, "HSE06": 6.4}, {"member": "HfO2", "note": "Its own record lists a doubt. The cell that is listed as tetragonal is so only on average. It has distorted with the cell's own period, and only 50% of the Hf and Zr that could have eight bonds keep them. An undistorted tetragonal phase would lie higher.", "r²SCAN+rVV10": 14.8, "r²SCAN": 15.1, "PBEsol": 10.2, "LDA": -0.5, "HSE06": 17.2}, {"member": "ZrO2", "note": "The polar phase isn't kept in LDA. Its own record lists a doubt. The cell that is listed as the polar phase is strongly distorted, and lies 29% of the way to the tetragonal phase.", "r²SCAN": -10.1, "PBEsol": -19.5, "HSE06": -6.6}]}, {"quantity": "the polar phase's gap, in eV", "methods_and_checks": ["DFT, from structures that the learned potential PET-MAD proposed. Each semilocal functional has its own relaxations, and any other method is a single point on those of r²SCAN+rVV10. The gap counts a defect's level. The nearest checks against measurements follow. The HSE06 gap, against a film of Hf0.5Zr0.5O2: 6% too high on 1 value (mark 10%). This met our marks."], "members": [{"member": "Hf0.5Zr0.5O2", "r²SCAN+rVV10": 2.22, "r²SCAN": 2.18, "PBEsol": 1.95, "LDA": 2.01, "HSE06": 3.75}, {"member": "HfO2", "r²SCAN+rVV10": 2.22, "r²SCAN": 2.18, "PBEsol": 1.94, "LDA": 2.0, "HSE06": 3.76}, {"member": "ZrO2", "note": "The polar phase isn't kept in LDA. Its own record lists a doubt. The cell that is listed as the polar phase is strongly distorted, and lies 29% of the way to the tetragonal phase.", "r²SCAN+rVV10": 2.24, "r²SCAN": 2.21, "PBEsol": 1.98, "HSE06": 3.76}], "agreement": {"margin": 0.03, "all methods": {"on_each_member's_sign": {"agree": 3, "disagree": 0}, "on_each_pair's_order": {"agree": 0, "disagree": 0, "too_close_to_tell": 3}}, "r²SCAN against r²SCAN+rVV10": {"on_each_member's_sign": {"agree": 3, "disagree": 0}, "on_each_pair's_order": {"agree": 0, "disagree": 0, "too_close_to_tell": 3}, "mean_difference": -0.0367, "mean_absolute_difference_as_percent_of_the_mean_size": 1.6, "mean_absolute_difference_in_changes_between_members_as_percent_of_their_mean_size": null}, "PBEsol against r²SCAN+rVV10": {"on_each_member's_sign": {"agree": 3, "disagree": 0}, "on_each_pair's_order": {"agree": 0, "disagree": 0, "too_close_to_tell": 3}, "mean_difference": -0.27, "mean_absolute_difference_as_percent_of_the_mean_size": 12.1, "mean_absolute_difference_in_changes_between_members_as_percent_of_their_mean_size": null}, "HSE06 against r²SCAN+rVV10": {"on_each_member's_sign": {"agree": 3, "disagree": 0}, "on_each_pair's_order": {"agree": 0, "disagree": 0, "too_close_to_tell": 3}, "mean_difference": 1.53, "mean_absolute_difference_as_percent_of_the_mean_size": 68.7, "mean_absolute_difference_in_changes_between_members_as_percent_of_their_mean_size": null}, "LDA against r²SCAN+rVV10": {"on_each_member's_sign": {"agree": 2, "disagree": 0}, "on_each_pair's_order": {"agree": 0, "disagree": 0, "too_close_to_tell": 1}, "mean_difference": -0.215, "mean_absolute_difference_as_percent_of_the_mean_size": 9.7, "mean_absolute_difference_in_changes_between_members_as_percent_of_their_mean_size": null}}}, {"quantity": "the barrier to uniform reversal by the tetragonal structure, in meV per formula unit", "methods_and_checks": ["DFT, from structures that the learned potential PET-MAD proposed. Each semilocal functional has its own relaxations, and any other method is a single point on those of r²SCAN+rVV10. A barrier is its top over the starting state, so it leaves out the larger climb from any lower structure on the way. Barriers have no measured values. The nearest checks against measurements follow, for r²SCAN+rVV10. The steepest slope of a uniform reversal's energy against its polarisation, on the route where it's least, against the coercive fields along c of (111) HfO2 films with Ce, Y or Zr: 7.7 times as large on 5 values (mark 50%). This missed our marks. Films switch by nuclei and moving walls."], "members": [{"member": "Hf0.5Zr0.5O2", "r²SCAN+rVV10": 14.8, "r²SCAN": 17.5, "PBEsol": 10.6, "LDA": 5.0, "HSE06": 15.8}, {"member": "HfO2", "r²SCAN+rVV10": 26.1, "r²SCAN": 29.9, "PBEsol": 20.2, "LDA": 15.5, "HSE06": 25.4}, {"member": "ZrO2", "note": "The polar phase isn't kept in LDA. Its own record lists a doubt. The cell that is listed as the polar phase is strongly distorted, and lies 29% of the way to the tetragonal phase. In r²SCAN+rVV10 the band by the tetragonal structure passes through a structure 14 meV per formula unit below both polar states. The barrier that is given counts from the start, and the climb out of that structure is larger.", "r²SCAN": 4.3, "PBEsol": 1.2, "HSE06": 4.0}]}, {"quantity": "the barrier to uniform reversal across the cation planes, in meV per formula unit", "methods_and_checks": ["DFT, from structures that the learned potential PET-MAD proposed. Each semilocal functional has its own relaxations, and any other method is a single point on those of r²SCAN+rVV10. A barrier is its top over the starting state, so it leaves out the larger climb from any lower structure on the way. Barriers have no measured values. The nearest checks against measurements follow, for r²SCAN+rVV10. The steepest slope of a uniform reversal's energy against its polarisation, on the route where it's least, against the coercive fields along c of (111) HfO2 films with Ce, Y or Zr: 7.7 times as large on 5 values (mark 50%). This missed our marks. Films switch by nuclei and moving walls."], "members": [{"member": "Hf0.5Zr0.5O2", "r²SCAN+rVV10": 137.9, "r²SCAN": 150.2, "PBEsol": 144.6, "LDA": 145.8, "HSE06": 169.3}, {"member": "HfO2", "r²SCAN+rVV10": 149.1, "r²SCAN": 161.3, "PBEsol": 153.7, "LDA": 152.9, "HSE06": 179.7}, {"member": "ZrO2", "note": "No value, as the reversed state relaxed to a structure nearer to the tetragonal phase."}], "agreement": {"margin": 2.0, "all methods": {"on_each_member's_sign": {"agree": 2, "disagree": 0}, "on_each_pair's_order": {"agree": 1, "disagree": 0}}, "r²SCAN against r²SCAN+rVV10": {"on_each_member's_sign": {"agree": 2, "disagree": 0}, "on_each_pair's_order": {"agree": 1, "disagree": 0}, "mean_difference": 12.2, "mean_absolute_difference_as_percent_of_the_mean_size": 8.5, "mean_absolute_difference_in_changes_between_members_as_percent_of_their_mean_size": 0.9}, "PBEsol against r²SCAN+rVV10": {"on_each_member's_sign": {"agree": 2, "disagree": 0}, "on_each_pair's_order": {"agree": 1, "disagree": 0}, "mean_difference": 5.65, "mean_absolute_difference_as_percent_of_the_mean_size": 3.9, "mean_absolute_difference_in_changes_between_members_as_percent_of_their_mean_size": 18.7}, "LDA against r²SCAN+rVV10": {"on_each_member's_sign": {"agree": 2, "disagree": 0}, "on_each_pair's_order": {"agree": 1, "disagree": 0}, "mean_difference": 5.85, "mean_absolute_difference_as_percent_of_the_mean_size": 4.1, "mean_absolute_difference_in_changes_between_members_as_percent_of_their_mean_size": 36.6}, "HSE06 against r²SCAN+rVV10": {"on_each_member's_sign": {"agree": 2, "disagree": 0}, "on_each_pair's_order": {"agree": 1, "disagree": 0}, "mean_difference": 31.0, "mean_absolute_difference_as_percent_of_the_mean_size": 21.6, "mean_absolute_difference_in_changes_between_members_as_percent_of_their_mean_size": 7.1}}}, {"quantity": "the barrier on the lowest free path found, in meV per formula unit", "methods_and_checks": ["DFT, from structures that the learned potential PET-MAD proposed. Each semilocal functional has its own relaxations, and any other method is a single point on those of r²SCAN+rVV10. A barrier is its top over the starting state, so it leaves out the larger climb from any lower structure on the way. On a free path the rows of atoms needn't reverse in step, so its barrier depends on the cell's size. The main method is r²SCAN+rVV10. The other methods have only the saddle that is highest in the main one. Barriers have no measured values. The nearest checks against measurements follow, for r²SCAN+rVV10. The steepest slope of a uniform reversal's energy against its polarisation, on the route where it's least, against the coercive fields along c of (111) HfO2 films with Ce, Y or Zr: 7.7 times as large on 5 values (mark 50%). This missed our marks. Films switch by nuclei and moving walls."], "members": [{"member": "Hf0.5Zr0.5O2", "note": "Not every route had a reversed state to search towards. Its own record lists a doubt. r²SCAN+rVV10 found no saddle near the free path's top, which was only relaxed across PET-MAD's path, and wasn't relaxed in other functionals.", "r²SCAN+rVV10": 9.0, "HSE06": 11.6}, {"member": "HfO2", "r²SCAN+rVV10": 19.2, "r²SCAN": 20.7, "PBEsol": 13.7, "LDA": 7.9, "HSE06": 19.8}, {"member": "ZrO2", "note": "The polar phase isn't kept in LDA. Its rows are in step at its top. Not every route had a reversed state to search towards. Its own record lists a doubt. The cell that is listed as the polar phase is strongly distorted, and lies 29% of the way to the tetragonal phase.", "r²SCAN": 2.9, "PBEsol": 0.3, "HSE06": 3.2}]}, {"quantity": "the polarisation that reverses by the tetragonal structure, in μC/cm²", "methods_and_checks": ["DFT, from structures that the learned potential PET-MAD proposed. Each semilocal functional has its own relaxations, and any other method is a single point on those of r²SCAN+rVV10. The nearest checks against measurements follow, for r²SCAN+rVV10. The polarisation by the tetragonal route, against spontaneous ones inferred from Y-doped HfO2 films: 12% off on 3 values (mark 20%). This met our marks. That polarisation, against √3 times the remanent one of (111) HfO2 films with Ce, Y or Zr: 2.1 times as large on 5 values (mark 20%); the changes are 46% off; 2 of 2 go the right way. This missed our marks. A remanent value counts only the part of a film that is polar and switches."], "members": [{"member": "Hf0.5Zr0.5O2", "r²SCAN+rVV10": 39.7, "r²SCAN": 38.4, "PBEsol": 38.9, "LDA": 37.9}, {"member": "HfO2", "r²SCAN+rVV10": 41.4, "r²SCAN": 39.8, "PBEsol": 40.6, "LDA": 41.1}, {"member": "ZrO2", "note": "The polar phase isn't kept in LDA. Its own record lists a doubt. The cell that is listed as the polar phase is strongly distorted, and lies 29% of the way to the tetragonal phase.", "r²SCAN": 35.1, "PBEsol": 34.2}]}, {"quantity": "the polarisation that reverses across the cation planes, in μC/cm²", "methods_and_checks": ["DFT, from structures that the learned potential PET-MAD proposed. Each semilocal functional has its own relaxations, and any other method is a single point on those of r²SCAN+rVV10. The nearest checks against measurements follow, for r²SCAN+rVV10. The polarisation by the tetragonal route, against spontaneous ones inferred from Y-doped HfO2 films: 12% off on 3 values (mark 20%). This met our marks. That polarisation, against √3 times the remanent one of (111) HfO2 films with Ce, Y or Zr: 2.1 times as large on 5 values (mark 20%); the changes are 46% off; 2 of 2 go the right way. This missed our marks. A remanent value counts only the part of a film that is polar and switches."], "members": [{"member": "Hf0.5Zr0.5O2", "r²SCAN+rVV10": 76.5, "r²SCAN": 77.2, "PBEsol": 78.0, "LDA": 82.1}, {"member": "HfO2", "r²SCAN+rVV10": 75.5, "r²SCAN": 76.5, "PBEsol": 76.7, "LDA": 78.4}, {"member": "ZrO2", "note": "No value, as the reversed state relaxed to a structure nearer to the tetragonal phase."}], "agreement": {"margin": 0.3, "all methods": {"on_each_member's_sign": {"agree": 2, "disagree": 0}, "on_each_pair's_order": {"agree": 1, "disagree": 0}}, "r²SCAN against r²SCAN+rVV10": {"on_each_member's_sign": {"agree": 2, "disagree": 0}, "on_each_pair's_order": {"agree": 1, "disagree": 0}, "mean_difference": 0.85, "mean_absolute_difference_as_percent_of_the_mean_size": 1.1, "mean_absolute_difference_in_changes_between_members_as_percent_of_their_mean_size": 30.0}, "PBEsol against r²SCAN+rVV10": {"on_each_member's_sign": {"agree": 2, "disagree": 0}, "on_each_pair's_order": {"agree": 1, "disagree": 0}, "mean_difference": 1.35, "mean_absolute_difference_as_percent_of_the_mean_size": 1.8, "mean_absolute_difference_in_changes_between_members_as_percent_of_their_mean_size": 30.0}, "LDA against r²SCAN+rVV10": {"on_each_member's_sign": {"agree": 2, "disagree": 0}, "on_each_pair's_order": {"agree": 1, "disagree": 0}, "mean_difference": 4.25, "mean_absolute_difference_as_percent_of_the_mean_size": 5.6, "mean_absolute_difference_in_changes_between_members_as_percent_of_their_mean_size": 270.0}}}]}